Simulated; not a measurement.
{"formula": "MgV4O8", "space_group": "Pm", "property": "a calculation that gave no result", "of": {"calculation": "a fit to the energies of spin orders", "settings": {"transition": "Curie"}}, "method": {"name": "a fit to the energies of spin orders, for the crystal as relaxed in r²SCAN+U (U = 1 eV on V)", "program": "The DFT code for the ground state"}, "notes": ["The remaining notes are on the crystal's structure and ground state.", "In our tests on oxides, the gap in r²SCAN with a U missed measured ones by 0.5 eV on average, and was about as often too wide as too narrow.", "r²SCAN+U can choose the wrong magnetic order, or give one to a crystal that really has none."], "caution": "The crystal's structure or ground state is in some doubt; see the notes after the results.", "structure": {"cell": {"a": 5.036, "b": 2.991, "c": 9.133, "beta": 90.82}, "sites": [["Mg", "1a", 0, 0, 0], ["V", "1a", 0.0051, 0, 0.3046], ["V", "1a", 0.3922, 0, 0.7728], ["V", "1b", 0.4929, 0.5, 0.0739], ["V", "1b", 0.8891, 0.5, 0.5658], ["O", "1a", 0.0857, 0, 0.6673], ["O", "1a", 0.2992, 0, 0.1643], ["O", "1a", 0.6301, 0, 0.9421], ["O", "1a", 0.7481, 0, 0.4403], ["O", "1b", 0.1503, 0.5, 0.4063], ["O", "1b", 0.2148, 0.5, 0.9089], ["O", "1b", 0.5697, 0.5, 0.6883], ["O", "1b", 0.8541, 0.5, 0.1653]], "relaxed_in": "r²SCAN+U (U = 1 eV on V)", "starting_structure": "a calculated one from the Materials Project"}, "ground_state": {"method": "r²SCAN+U", "program": "dft", "energy_above_hull_meV_per_atom": 82, "magnetic_order": "ferromagnetic"}, "notes_on_the_results": {"notes": ["The calculation in r²SCAN+U (U = 1 eV on V) gave no ordering temperature. The couplings were to be fitted to the energies of collinear orders. 15 runs were made, in cells of up to 26 atoms, of which 4 are left out, for moments that changed their sizes or directions. The k-meshes have 72 to 144 points. That leaves too few to fix the couplings, so there are no values. Spins that turn over or change size with their order don't follow a Heisenberg model.", "The remaining notes are on the crystal's structure and ground state.", "The crystal's relaxation began in space group P1 with 13 atoms in the primitive cell, and ended within 0.03 Å of the higher symmetry of space group Pm.", "Another structure of this formula, one from the Materials Project in space group C2/m, lies 15 meV per atom below the crystal."]}, "run_times": {"this_calculation": ["r²SCAN+U single point, 15 runs (spin-polarised): from 13 s (13 atoms, 144 k-points) to 51 s (26 atoms, 80 k-points) on 16 vCPUs (AMD EPYC), summing to 7.6 min."]}}